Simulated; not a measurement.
{"formula": "As2O3", "space_group": "P2_1/c", "property": "an insulator's quasiparticle gap, as photoemission measures it", "method": {"name": "a repeat of G₀W₀, starting from the crystal as relaxed in r²SCAN+rVV10", "program": "VASP 6.6.1", "settings": {"start": "r²SCAN"}, "as_run": ["G₀W₀ was repeated only on a coarser k-mesh and with the smaller bases, with no estimate of the repeat's own error. The corrections for finer meshes and for the largest basis are our DFT code's in both results, and are unchecked."], "by_quantity": ["band gap, least direct gap: G₀W₀ from r²SCAN"], "the_first_calculation_in_general": "One step of many-body perturbation theory corrects a starting functional's band edges for screened exchange and correlation. Excitons, phonons and spin–orbit coupling, which usually lower absorption edges, are left out. Started from r²SCAN it averaged 0.1 eV above 24 simple solids' measured gaps, and started from HSE06 0.3, scattering by 0.2. From r²SCAN, shallow filled d levels left gaps too narrow, by 1.4 eV in CuCl and 0.5 in ZnO, probably partly because our basis is incomplete. Our DFT code calculates the quasiparticle levels. Our own scripts extrapolate them in plane waves and k-points, interpolate the corrections onto the crystal's denser bands, and for heavy atoms may estimate spin–orbit coupling from its effect in r²SCAN."}, "caution": "Some of these results are doubtful; see the notes after them.", "values": {"band_gap_by_G₀W₀_from_r²SCAN_in_eV": 6.01, "least_direct_gap_by_G₀W₀_from_r²SCAN_in_eV": 6.17, "excess_of_the_least_direct_gap_over_the_band_gap_by_G₀W₀_from_r²SCAN_in_eV": 0.16}, "structure": {"cell": {"a": 4.525, "b": 12.846, "c": 6.68, "beta": 127.92}, "sites": [["As", "4e", 0.1551, 0.1481, 0.1493], ["As", "4e", 0.2852, 0.099, 0.7412], ["O", "4e", -0.0005, 0.5998, 0.6564], ["O", "4e", 0.1408, 0.2177, 0.5678], ["O", "4e", 0.313, 0.6399, 0.4491]], "relaxed_in": "r²SCAN+rVV10", "starting_structure": "a measured one from the Crystallography Open Database"}, "notes_on_the_results": {"notes": ["VASP repeated G₀W₀ from r²SCAN on the ground state's structure, with its own PAW files, on 4 k-points. A band edge lies off that mesh, so the two codes are taken to differ there as they do on it. VASP also repeated the runs that extrapolate the basis, up to a cutoff of 165 eV in the screening, on a coarse mesh. The corrections for finer meshes and higher cutoffs are our DFT code's.", "Band gap by G₀W₀: 6.01 eV with VASP's runs in place of those of our DFT code, against 6.00 from our DFT code alone. The least direct gap is 6.17 eV, against 6.16.", "G₀W₀ was repeated only on a coarser k-mesh and with the smaller bases, with no estimate of the repeat's own error. The corrections for finer meshes and for the largest basis are our DFT code's in both results, and are unchecked."]}, "run_times": {"this_calculation": ["VASP, G₀W₀@r²SCAN quasiparticle energies with their ground state, 2 runs (20 atoms, 4 k-points): 12 min (880 bands, 105 eV screening cutoff) and 13 min (832 bands, 100 eV screening cutoff) on 16 vCPUs.", "VASP, G₀W₀@r²SCAN quasiparticle energies with their ground state (20 atoms, 4 k-points, 1,620 bands, 165 eV screening cutoff): 16 min on 60 vCPUs (AMD EPYC).", "Together these used 23 vCPU-hours."]}}